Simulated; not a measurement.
{"reaction": "InHCl2 → InHCl + Cl", "what": "Loss of Cl from dichlorohydridoindium as a radical, in the gas", "about": "Each species is calculated as one uncharged molecule in vacuum, in its lowest form found, whatever its form in a real solid, liquid or vapour. Molecules are chosen to fill series, and some have never been made.", "series": ["Loss of Cl from MHCl2 as a radical, in the gas", "Loss of X from InHX2 as a radical, in the gas", "Loss of Cl from InCl2Z as a radical, in the gas", "Loss of Cl from InClₙH₃₋ₙ as a radical, in the gas"], "method": {"program": "The DFT code, in Gaussian basis sets, with all electrons and scalar relativity (X2C).", "structures": "Shapes, conformers and spins were searched with the learned potential OrbMol-v2. The lowest few of each spin were then relaxed in PBE0-D3(BJ), which also gave the harmonic vibrations. That used x2c-TZVPPall on C and H, and the energies' basis on other atoms.", "energies": "Single points on those structures, each with a search for lower electronic states, in x2c-TZVPPall (quadruple zeta from K on) with added diffuse functions, and with no counterpoise correction. Open shells are unrestricted, and so is a singlet where that lowers it. Each species has the spin that is lowest in ωB97M-V, which is the main method. ωB97M(2) is a double hybrid.", "CCSD(T)": "On restricted Hartree–Fock orbitals, in x2c-TZVPPall, plus MP2's change on going to x2c-QZVPPall with added diffuse functions. Hf to Hg instead have cc-pwCVTZ-PP and cc-pwCVQZ-PP, with core potentials. The valence is correlated, with any shells just under it, and the rest is frozen. It isn't extrapolated to a complete basis.", "thermal_terms": "An ideal gas at 1 bar, of rigid rotors with PBE0-D3(BJ)'s unscaled harmonic vibrations. The entropy of modes under about 100 cm⁻¹ is damped by Grimme's formula. Only one conformer counts, so entropies and free energies of floppy molecules are rough. All the methods share these terms, and the spin–orbit shift.", "charges_and_bond_orders": "Intrinsic charges and spin populations come from the DFT code's own form of intrinsic atomic orbitals, and bond orders are Wiberg–Mayer indices in similar orbitals.", "spin_orbit_coupling": "Its shift is that of self-consistent two-component PBE0, in a triple-zeta basis with spin–orbit core potentials on heavy atoms. A light degenerate radical has its first-order lowering instead, and a free F, Cl or Br atom has its hydride's shift plus that lowering (an atom's from the DFT code's built-in PBE atom)."}, "check_against_measurements": "This reaction counts as unchecked, as the check had too few cases like it. On 36 measured main-group bond enthalpies (nearly all to H, halogens or alkyls, and none of them to Ga or In), ωB97M-V is off by a mean of 10 kJ/mol (3.1%), and passes the marks that were set beforehand.", "check_of_the_search": "Of 139 random reactions that were searched again, with 2.5 times the effort and other random starts, 0 of 263 species and 2 of 32 saddles came out over 4 kJ/mol lower. The largest fall in a barrier was 41 kJ/mol (13%). The reaction enthalpies moved by a mean of 0.1 kJ/mol (0.04%). That leaves out 1 whose repeat hadn't ended.", "products_less_reactants": {"enthalpy_at_298_K_kJ_per_mol": {"ωB97M-V": 387.7, "PBE0-D3(BJ)": 378.3, "r²SCAN-D4": 378.2, "ωB97M(2)": 384.9, "CCSD(T)": 378.6}, "agreement": "The 5 values agree on its sign. They span 9 kJ/mol, or 2% of ωB97M-V's.", "its_parts_kJ_per_mol": {"ωB97M-V electronic energy": 396.3, "spin–orbit shift": -3.7, "PBE0-D3(BJ) zero-point energy": -7.6, "heating to 298 K": 2.8}, "PBE0-D3(BJ)_entropy_at_298_K_J_per_mol_K": 133, "ωB97M-V_Gibbs_energy_at_1_bar_kJ_per_mol": {"298 K": 348, "500 K": 320, "700 K": 293}, "D3(BJ)_dispersion's_part_of_PBE0's_value_kJ_per_mol": 3.8}, "the_broken_bond_in_PBE0-D3(BJ)": {"ligand": "Cl", "distances_Å": {"In–Cl": 2.314}, "bond_order": 0.92, "relaxed_force_constant_N_per_m": 215, "ligand's_intrinsic_charge_e": -0.38, "ligand's_Bader_charge_e": -0.58, "electronic_energy_to_part_the_unrelaxed_fragments_kJ_per_mol": 392, "their_relaxation_afterwards_kJ_per_mol": {"the rest": -6, "the ligand": 0}}, "ceilings_on_the_rate": {"method": "A rough ceiling, as no path was searched: the equilibrium constant, times the rate at which the two products would rejoin if every collision of hard spheres 5 Å across did so, and at most kT/h. A barrier to rejoining, a change of spin or the need to line up makes the real rate lower, perhaps by powers of ten. It's the forward rate alone, in the high-pressure limit, so a small molecule at a reactor's pressure can be far slower, and a surface far faster. The rates aren't checked against measurements, and an error of 10 kJ/mol changes one 8-fold at 300 °C. The methods share their entropies, whose error can be tenfold too, and isn't in the spread.", "200 °C": {"log10_of_the_rate_per_s": {"ωB97M-V": -25.9, "PBE0-D3(BJ)": -24.9, "r²SCAN-D4": -24.9, "ωB97M(2)": -25.6, "CCSD(T)": -24.9}, "spread_across_methods_in_powers_of_ten": 1.0, "in_ωB97M-V": {"set_by": "the products' parting", "ΔH_kJ_per_mol": 388, "log10_of_the_prefactor_of_exp(−ΔH/RT)_per_s": 16.9}}, "300 °C": {"log10_of_the_rate_per_s": {"ωB97M-V": -18.5, "PBE0-D3(BJ)": -17.6, "r²SCAN-D4": -17.6, "ωB97M(2)": -18.2, "CCSD(T)": -17.6}, "spread_across_methods_in_powers_of_ten": 0.9, "in_ωB97M-V": {"set_by": "the products' parting", "ΔH_kJ_per_mol": 388, "log10_of_the_prefactor_of_exp(−ΔH/RT)_per_s": 16.9}}, "400 °C": {"log10_of_the_rate_per_s": {"ωB97M-V": -13.2, "PBE0-D3(BJ)": -12.5, "r²SCAN-D4": -12.5, "ωB97M(2)": -13.0, "CCSD(T)": -12.5}, "spread_across_methods_in_powers_of_ten": 0.7, "in_ωB97M-V": {"set_by": "the products' parting", "ΔH_kJ_per_mol": 388, "log10_of_the_prefactor_of_exp(−ΔH/RT)_per_s": 16.9}}}, "species": [{"species": "InHCl2", "name": "dichlorohydridoindium", "formula": "HCl2In", "spin": "singlet", "starts_relaxed": {"by the learned potential": 16, "by DFT, until clearly higher": 3}, "in_PBE0-D3(BJ)": {"bonds_to_the_centre": [{"ligand": "H", "count": 1, "distances_Å": {"In–H": 1.695}, "bond_order": 0.89, "relaxed_force_constant_N_per_m": 211, "ligand's_intrinsic_charge_e": -0.16}, {"ligand": "Cl", "count": 2, "distances_Å": {"In–Cl": 2.314}, "bond_order": 0.92, "relaxed_force_constant_N_per_m": 215, "ligand's_intrinsic_charge_e": -0.38}], "angles_degrees": {"Cl–In–Cl": [112], "Cl–In–H": [124]}, "centre's_charge_e": {"intrinsic": 0.91, "Bader": 1.44}, "dipole_moment_D": 2.55, "highest_filled_level_eV": -8.94, "orbital_gap_eV": 6.95, "zero_point_energy_kJ_per_mol": 21.4, "entropy_at_298_K_J_per_mol_K": 312, "strongest_harmonic_infrared_bands_[cm⁻¹,km/mol]": [[360, 161], [378, 42], [465, 40], [1901, 87]], "atoms_Å": "In 0.000 0.000 0.000; H -1.133 -0.720 -1.036; Cl 2.252 -0.532 0.026; Cl -0.516 1.632 1.557"}}, {"species": "InHCl", "name": "chlorohydridoindium", "formula": "HClIn", "spin": "doublet", "⟨S²⟩_in_ωB97M-V": 0.756, "starts_relaxed": {"by the learned potential": 8, "by DFT, until clearly higher": 3}, "in_PBE0-D3(BJ)": {"bonds_to_the_centre": [{"ligand": "H", "count": 1, "distances_Å": {"In–H": 1.773}, "bond_order": 0.88, "relaxed_force_constant_N_per_m": 141, "ligand's_intrinsic_charge_e": -0.15}, {"ligand": "Cl", "count": 1, "distances_Å": {"In–Cl": 2.366}, "bond_order": 0.95, "relaxed_force_constant_N_per_m": 177, "ligand's_intrinsic_charge_e": -0.41}], "angles_degrees": {"Cl–In–H": [115]}, "centre's_charge_e": {"intrinsic": 0.56, "Bader": 0.91}, "centre's_intrinsic_spin_population": 0.68, "dipole_moment_D": 2.84, "highest_filled_level_eV": -6.32, "orbital_gap_eV": 2.88, "zero_point_energy_kJ_per_mol": 13.7, "entropy_at_298_K_J_per_mol_K": 281, "strongest_harmonic_infrared_bands_[cm⁻¹,km/mol]": [[333, 62], [410, 38], [1548, 152]], "atoms_Å": "In 0.000 0.000 0.000; H -0.284 1.001 1.436; Cl 2.273 -0.388 -0.529"}}, {"species": "Cl", "name": "chlorine atom", "formula": "Cl", "smiles": "[Cl]", "spin": "doublet", "⟨S²⟩_in_ωB97M-V": 0.752}], "run_times": ["search over shapes, conformers and spins, with the learned potential OrbMol-v2, 2 runs (3 to 4 atoms): 11 to 15 s each on 4 vCPUs (AMD EPYC).", "PBE0-D3(BJ) relaxations and vibrations, in the DFT code, 3 runs (1 to 4 atoms): 5 to 141 s each on 4 vCPUs (AMD EPYC, Intel Xeon).", "single points in four functionals, with PBE0's charges and bond orders, in the DFT code, 3 runs (1 to 4 atoms): 7 to 60 s each on 4 vCPUs (AMD EPYC, Intel Xeon).", "PBE0 single points without and with spin–orbit coupling, in the DFT code, 3 runs (2 to 4 atoms): 3 to 17 s each on 4 vCPUs (AMD EPYC).", "CCSD(T) in a triple-zeta basis, and MP2 in a quadruple-zeta one, in the DFT code (4 atoms): 13 s on 8 vCPUs (AMD EPYC).", "CCSD(T) in a triple-zeta basis, and MP2 in a quadruple-zeta one, in the DFT code, 2 runs (1 to 3 atoms): 4 to 24 s each on 4 vCPUs (AMD EPYC).", "PBE0-D3(BJ) single points of the two unrelaxed fragments, in the DFT code (3 atoms): 8 s on 4 vCPUs (AMD EPYC)."]}